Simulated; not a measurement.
{"material": "amorphous Nb₂Zr₂O₉ on 4H-SiC", "family": "amorphous insulators on GaN and silicon carbide", "design": {"channel": "4H-SiC", "host": "Zr", "guest": "Nb", "share": 0.5, "nitrogen": 0}, "what": "one periodic stack of amorphous Nb₂Zr₂O₉ and 4H-SiC(0001), with two interfaces", "formula": "Nb14Zr14C120H24O75Si120", "method": "Quenched from the melt with the learned potential PET-MAD, and partly relaxed in r²SCAN with the channel's inner planes held. The barriers use this stack's line-up, HSE06 edges for the channel, and dielectric-dependent PBE0 edges for the vibrating glass. The channel is two mirrored halves, whose backs are capped with hydrogen and face each other across a gap.", "check_against_measurements": {"summary": "Barriers for holes were compared with 18 photoemission values from three groups, mostly of simple oxides on GaN. A change of insulator within one group's values was 0.63 eV off, against 1.03 eV for predicting no change, but among the metal oxides alone it was hardly better than predicting no change. Barriers for electrons failed the same check (1.6 eV off, no better than no change), and oxynitrides, the interface's own dipole and the other properties are unchecked.", "properties": {"barrier for holes": {"bar": "missed, with an error in a change of 0.63 eV, where 0.5 was allowed and predicting no change gives 1.03", "least_change_taken_as_resolved": "0.65 eV"}}, "failed": {"barrier for electrons": "an error in a change of 1.63 eV, against a bar of 0.50 and 1.60 for predicting no change"}}, "known_limit": "Against 12 measured cases on GaN and SiC, ten of this method's conduction edges were within about 0.8 eV, as often high as low. MgO's was about 3 eV too low, and that of an oxide of Al and Ti 1.5 eV too high. So a change in the barrier for electrons between insulators was no better than predicting none.", "caveats": ["By our own rule, a cell is partly crystallised if its cations' strongest Bragg peak is over half a perfect crystal's. Glassy ones have 0.15 to 0.4 of it, and some lie between.", "The hybrid's gaps of these glasses can miss those of real films by about 2 eV either way. Silica's is 9.9 eV against a measured 8.9 (Afanas'ev and Stesmans, 2000), and MgO's barriers on GaN are 2.3 eV for holes and 0.1 for electrons, against a measured 1.2 and 2.8 (Supardan and colleagues, 2019)."], "quench_ps": 14.1, "partly_crystallised": false, "strongest_bragg_peak_of_the_cations": 0.244, "barriers_ev": {"electrons": 0.211, "holes": 1.995}, "r2scan_gap_at_one_k_point_ev": 2.075, "largest_force_left_ev_angstrom": 0.053, "structure_from_learned_potential": {"lattice_angstrom": [[9.228, 5.328, 0.0], [-9.228, 5.328, 0.0], [0.0, 0.0, 44.4]], "sites_fractional": [["Si", 0.0021, 0.5042, 0.6186], ["Si", 0.1695, 0.8355, 0.6165], ["Si", 0.9997, 0.9994, 0.6167], ["Si", 0.1686, 0.3347, 0.6179], ["Si", 0.33, 0.6645, 0.6183], ["Si", 0.3377, 0.1678, 0.6183], ["Si", 0.5039, 0.5041, 0.6183], ["Si", 0.6629, 0.8343, 0.6173], ["Si", 0.501, 0.9987, 0.6184], ["Si", 0.6676, 0.3334, 0.6179], ["Si", 0.8323, 0.6692, 0.6184], ["Si", 0.8361, 0.1671, 0.6158], ["C", 0.1672, 0.6678, 0.603], ["C", 0.3368, 0.0022, 0.6032], ["C", 0.1688, 0.1672, 0.6039], ["C", 0.3352, 0.5008, 0.6037], ["C", 0.4966, 0.8321, 0.6035], ["C", 0.5019, 0.3358, 0.604], ["C", 0.6671, 0.6692, 0.6032], ["C", 0.8329, 0.9985, 0.6026], ["C", 0.6672, 0.1663, 0.6035], ["C", 0.8336, 0.5016, 0.6044], ["C", 0.0007, 0.8335, 0.6033], ["C", 0.0026, 0.3368, 0.6036], ["Si", 0.1669, 0.6667, 0.5607], ["Si", 0.3342, 0.0004, 0.5607], ["Si", 0.1673, 0.1669, 0.561], ["Si", 0.3338, 0.5003, 0.561], ["Si", 0.4989, 0.8329, 0.5608], ["Si", 0.5001, 0.3339, 0.561], ["Si", 0.6665, 0.667, 0.5608], ["Si", 0.8331, 0.9993, 0.5603], ["Si", 0.6663, 0.1664, 0.5608], ["Si", 0.8334, 0.5003, 0.5612], ["Si", 0.9998, 0.8331, 0.5607], ["Si", 0.0008, 0.3345, 0.5609], ["C", 0.1667, 0.5, 0.5465], ["C", 0.3333, 0.8333, 0.5465], ["C", 0.1667, 1.0, 0.5465], ["C", 0.3333, 0.3333, 0.5465], ["C", 0.5, 0.6667, 0.5465], ["C", 0.5, 0.1667, 0.5465], ["C", 0.6667, 0.5, 0.5465], ["C", 0.8333, 0.8333, 0.5465], ["C", 0.6667, 1.0, 0.5465], ["C", 0.8333, 0.3333, 0.5465], ["C", 0.0, 0.6667, 0.5465], ["C", 0.0, 0.1667, 0.5465], ["Si", 0.1667, 0.5, 0.5038], ["Si", 0.3333, 0.8333, 0.5038], ["Si", 0.1667, 1.0, 0.5038], ["Si", 0.3333, 0.3333, 0.5038], ["Si", 0.5, 0.6667, 0.5038], ["Si", 0.5, 0.1667, 0.5038], ["Si", 0.6667, 0.5, 0.5038], ["Si", 0.8333, 0.8333, 0.5038], ["Si", 0.6667, 1.0, 0.5038], ["Si", 0.8333, 0.3333, 0.5038], ["Si", 0.0, 0.6667, 0.5038], ["Si", 0.0, 0.1667, 0.5038], ["C", 0.1667, 0.6667, 0.4896], ["C", 0.3333, 0.0, 0.4896], ["C", 0.1667, 0.1667, 0.4896], ["C", 0.3333, 0.5, 0.4896], ["C", 0.5, 0.8333, 0.4896], ["C", 0.5, 0.3333, 0.4896], ["C", 0.6667, 0.6667, 0.4896], ["C", 0.8333, 0.0, 0.4896], ["C", 0.6667, 0.1667, 0.4896], ["C", 0.8333, 0.5, 0.4896], ["C", 0.0, 0.8333, 0.4896], ["C", 0.0, 0.3333, 0.4896], ["Si", 0.1667, 0.6667, 0.4471], ["Si", 0.3333, 0.0, 0.4471], ["Si", 0.1667, 0.1667, 0.4471], ["Si", 0.3333, 0.5, 0.4471], ["Si", 0.5, 0.8333, 0.4471], ["Si", 0.5, 0.3333, 0.4471], ["Si", 0.6667, 0.6667, 0.4471], ["Si", 0.8333, 0.0, 0.4471], ["Si", 0.6667, 0.1667, 0.4471], ["Si", 0.8333, 0.5, 0.4471], ["Si", 0.0, 0.8333, 0.4471], ["Si", 0.0, 0.3333, 0.4471], ["C", 1.0, 0.5, 0.433], ["C", 0.1667, 0.8333, 0.433], ["C", 0.0, 0.0, 0.433], ["C", 0.1667, 0.3333, 0.433], ["C", 0.3333, 0.6667, 0.433], ["C", 0.3333, 0.1667, 0.433], ["C", 0.5, 0.5, 0.433], ["C", 0.6667, 0.8333, 0.433], ["C", 0.5, 1.0, 0.433], ["C", 0.6667, 0.3333, 0.433], ["C", 0.8333, 0.6667, 0.433], ["C", 0.8333, 0.1667, 0.433], ["Si", 1.0, 0.5, 0.3904], ["Si", 0.1667, 0.8333, 0.3904], ["Si", 0.0, 0.0, 0.3904], ["Si", 0.1667, 0.3333, 0.3904], ["Si", 0.3333, 0.6667, 0.3904], ["Si", 0.3333, 0.1667, 0.3904], ["Si", 0.5, 0.5, 0.3904], ["Si", 0.6667, 0.8333, 0.3904], ["Si", 0.5, 1.0, 0.3904], ["Si", 0.6667, 0.3333, 0.3904], ["Si", 0.8333, 0.6667, 0.3904], ["Si", 0.8333, 0.1667, 0.3904], ["C", 0.1667, 0.6667, 0.3762], ["C", 0.3333, 0.0, 0.3762], ["C", 0.1667, 0.1667, 0.3762], ["C", 0.3333, 0.5, 0.3762], ["C", 0.5, 0.8333, 0.3762], ["C", 0.5, 0.3333, 0.3762], ["C", 0.6667, 0.6667, 0.3762], ["C", 0.8333, 0.0, 0.3762], ["C", 0.6667, 0.1667, 0.3762], ["C", 0.8333, 0.5, 0.3762], ["C", 0.0, 0.8333, 0.3762], ["C", 0.0, 0.3333, 0.3762], ["H", 0.1667, 0.6667, 0.3521], ["H", 0.3333, 0.0, 0.3521], ["H", 0.1667, 0.1667, 0.3521], ["H", 0.3333, 0.5, 0.3521], ["H", 0.5, 0.8333, 0.3521], ["H", 0.5, 0.3333, 0.3521], ["H", 0.6667, 0.6667, 0.3521], ["H", 0.8333, 0.0, 0.3521], ["H", 0.6667, 0.1667, 0.3521], ["H", 0.8333, 0.5, 0.3521], ["H", 0.0, 0.8333, 0.3521], ["H", 0.0, 0.3333, 0.3521], ["Si", 0.0064, 0.5045, 0.9995], ["Si", 0.1635, 0.8331, 0.0015], ["Si", 0.0021, 0.0012, 0.9992], ["Si", 0.1687, 0.3349, 0.0001], ["Si", 0.3345, 0.6735, 0.001], ["Si", 0.3317, 0.1651, 0.0018], ["Si", 0.5009, 0.5026, 0.9993], ["Si", 0.6652, 0.8356, 0.999], ["Si", 0.5004, 0.0049, 0.9995], ["Si", 0.6617, 0.332, 0.998], ["Si", 0.8327, 0.6703, 0.0006], ["Si", 0.8398, 0.1768, 0.9977], ["C", 0.1671, 0.6694, 0.0152], ["C", 0.3324, 0.999, 0.0148], ["C", 0.1657, 0.1671, 0.0145], ["C", 0.3346, 0.5039, 0.0133], ["C", 0.502, 0.8387, 0.0139], ["C", 0.4994, 0.3352, 0.0139], ["C", 0.6661, 0.6693, 0.0142], ["C", 0.8347, 0.0042, 0.0116], ["C", 0.6695, 0.1705, 0.0129], ["C", 0.8329, 0.5001, 0.0117], ["C", 0.9987, 0.8354, 0.0148], ["C", 0.0035, 0.3376, 0.0142], ["Si", 0.1666, 0.6668, 0.0572], ["Si", 0.3333, 0.9995, 0.057], ["Si", 0.166, 0.1665, 0.0569], ["Si", 0.3336, 0.5007, 0.0564], ["Si", 0.5006, 0.8345, 0.0566], ["Si", 0.5004, 0.334, 0.0566], ["Si", 0.6664, 0.6672, 0.0566], ["Si", 0.8336, 0.001, 0.0557], ["Si", 0.6675, 0.1676, 0.056], ["Si", 0.8329, 0.4994, 0.0558], ["Si", 0.9997, 0.834, 0.057], ["Si", 0.0004, 0.334, 0.0565], ["C", 0.1667, 0.5, 0.0708], ["C", 0.3333, 0.8333, 0.0708], ["C", 0.1667, 1.0, 0.0708], ["C", 0.3333, 0.3333, 0.0708], ["C", 0.5, 0.6667, 0.0708], ["C", 0.5, 0.1667, 0.0708], ["C", 0.6667, 0.5, 0.0708], ["C", 0.8333, 0.8333, 0.0708], ["C", 0.6667, 1.0, 0.0708], ["C", 0.8333, 0.3333, 0.0708], ["C", 0.0, 0.6667, 0.0708], ["C", 0.0, 0.1667, 0.0708], ["Si", 0.1667, 0.5, 0.1134], ["Si", 0.3333, 0.8333, 0.1134], ["Si", 0.1667, 1.0, 0.1134], ["Si", 0.3333, 0.3333, 0.1134], ["Si", 0.5, 0.6667, 0.1134], ["Si", 0.5, 0.1667, 0.1134], ["Si", 0.6667, 0.5, 0.1134], ["Si", 0.8333, 0.8333, 0.1134], ["Si", 0.6667, 1.0, 0.1134], ["Si", 0.8333, 0.3333, 0.1134], ["Si", 0.0, 0.6667, 0.1134], ["Si", 0.0, 0.1667, 0.1134], ["C", 0.1667, 0.6667, 0.1276], ["C", 0.3333, 0.0, 0.1276], ["C", 0.1667, 0.1667, 0.1276], ["C", 0.3333, 0.5, 0.1276], ["C", 0.5, 0.8333, 0.1276], ["C", 0.5, 0.3333, 0.1276], ["C", 0.6667, 0.6667, 0.1276], ["C", 0.8333, 0.0, 0.1276], ["C", 0.6667, 0.1667, 0.1276], ["C", 0.8333, 0.5, 0.1276], ["C", 0.0, 0.8333, 0.1276], ["C", 0.0, 0.3333, 0.1276], ["Si", 0.1667, 0.6667, 0.1701], ["Si", 0.3333, 0.0, 0.1701], ["Si", 0.1667, 0.1667, 0.1701], ["Si", 0.3333, 0.5, 0.1701], ["Si", 0.5, 0.8333, 0.1701], ["Si", 0.5, 0.3333, 0.1701], ["Si", 0.6667, 0.6667, 0.1701], ["Si", 0.8333, 0.0, 0.1701], ["Si", 0.6667, 0.1667, 0.1701], ["Si", 0.8333, 0.5, 0.1701], ["Si", 0.0, 0.8333, 0.1701], ["Si", 0.0, 0.3333, 0.1701], ["C", 1.0, 0.5, 0.1842], ["C", 0.1667, 0.8333, 0.1842], ["C", 0.0, 0.0, 0.1842], ["C", 0.1667, 0.3333, 0.1842], ["C", 0.3333, 0.6667, 0.1842], ["C", 0.3333, 0.1667, 0.1842], ["C", 0.5, 0.5, 0.1842], ["C", 0.6667, 0.8333, 0.1842], ["C", 0.5, 1.0, 0.1842], ["C", 0.6667, 0.3333, 0.1842], ["C", 0.8333, 0.6667, 0.1842], ["C", 0.8333, 0.1667, 0.1842], ["Si", 1.0, 0.5, 0.2268], ["Si", 0.1667, 0.8333, 0.2268], ["Si", 0.0, 0.0, 0.2268], ["Si", 0.1667, 0.3333, 0.2268], ["Si", 0.3333, 0.6667, 0.2268], ["Si", 0.3333, 0.1667, 0.2268], ["Si", 0.5, 0.5, 0.2268], ["Si", 0.6667, 0.8333, 0.2268], ["Si", 0.5, 1.0, 0.2268], ["Si", 0.6667, 0.3333, 0.2268], ["Si", 0.8333, 0.6667, 0.2268], ["Si", 0.8333, 0.1667, 0.2268], ["C", 0.1667, 0.6667, 0.241], ["C", 0.3333, 0.0, 0.241], ["C", 0.1667, 0.1667, 0.241], ["C", 0.3333, 0.5, 0.241], ["C", 0.5, 0.8333, 0.241], ["C", 0.5, 0.3333, 0.241], ["C", 0.6667, 0.6667, 0.241], ["C", 0.8333, 0.0, 0.241], ["C", 0.6667, 0.1667, 0.241], ["C", 0.8333, 0.5, 0.241], ["C", 0.0, 0.8333, 0.241], ["C", 0.0, 0.3333, 0.241], ["H", 0.1667, 0.6667, 0.2651], ["H", 0.3333, 0.0, 0.2651], ["H", 0.1667, 0.1667, 0.2651], ["H", 0.3333, 0.5, 0.2651], ["H", 0.5, 0.8333, 0.2651], ["H", 0.5, 0.3333, 0.2651], ["H", 0.6667, 0.6667, 0.2651], ["H", 0.8333, 0.0, 0.2651], ["H", 0.6667, 0.1667, 0.2651], ["H", 0.8333, 0.5, 0.2651], ["H", 0.0, 0.8333, 0.2651], ["H", 0.0, 0.3333, 0.2651], ["O", 0.1602, 0.0224, 0.7447], ["O", 0.6213, 0.2431, 0.8336], ["Zr", 0.6019, 0.6704, 0.9323], ["O", 0.5834, 0.3211, 0.719], ["Nb", 0.3156, 0.6074, 0.8691], ["O", 0.3267, 0.1549, 0.9652], ["O", 0.8014, 0.2997, 0.7489], ["O", 0.5443, 0.8927, 0.739], ["O", 0.5095, 0.5159, 0.6556], ["O", 0.6311, 0.3129, 0.9608], ["O", 0.6637, 0.8919, 0.7896], ["O", 0.9543, 0.2735, 0.7059], ["O", 0.9266, 0.0847, 0.756], ["O", 0.0431, 0.1567, 0.814], ["O", 0.5129, 0.688, 0.7006], ["Zr", 0.1767, 0.0093, 0.6859], ["Nb", 0.552, 0.1996, 0.6882], ["O", 0.1682, 0.3236, 0.9633], ["O", 0.8983, 0.451, 0.8231], ["Zr", 0.9815, 0.7537, 0.7482], ["O", 0.0141, 0.525, 0.6552], ["Zr", 0.2047, 0.9006, 0.8759], ["Zr", 0.3365, 0.4833, 0.6833], ["O", 0.4974, 0.0241, 0.963], ["O", 0.073, 0.2519, 0.9103], ["O", 0.209, 0.5211, 0.7157], ["O", 0.7985, 0.7641, 0.9107], ["O", 0.1767, 0.3384, 0.6549], ["O", 0.1096, 0.1429, 0.7006], ["Nb", 0.3798, 0.8517, 0.7689], ["O", 0.0944, 0.4184, 0.772], ["O", 0.52, 0.5568, 0.7741], ["Zr", 0.7126, 0.7176, 0.6872], ["Nb", 0.9651, 0.8157, 0.932], ["Nb", 0.9978, 0.4111, 0.7359], ["O", 0.4554, 0.6648, 0.8383], ["O", 0.7153, 0.6794, 0.8229], ["O", 0.3722, 0.6747, 0.7796], ["O", 0.0352, 0.5164, 0.9627], ["O", 0.1061, 0.9842, 0.9081], ["O", 0.3781, 0.3959, 0.7192], ["O", 0.968, 0.8628, 0.7864], ["O", 0.9901, 0.5716, 0.7226], ["O", 0.0455, 0.7172, 0.9123], ["O", 0.3306, 0.9075, 0.9165], ["Nb", 0.5345, 0.884, 0.6918], ["O", 0.316, 0.6523, 0.6555], ["O", 0.2628, 0.0866, 0.7977], ["O", 0.7852, 0.5136, 0.8652], ["Zr", 0.8834, 0.6472, 0.8269], ["O", 0.3779, 0.2259, 0.9136], ["Nb", 0.2188, 0.7245, 0.9345], ["Zr", 0.9901, 0.307, 0.8232], ["O", 0.3473, 0.1598, 0.6553], ["O", 0.1927, 0.7843, 0.7597], ["O", 0.8658, 0.2123, 0.9612], ["O", 0.3654, 0.0858, 0.7084], ["O", 0.7932, 0.1915, 0.797], ["O", 0.1744, 0.8418, 0.6534], ["O", 0.0471, 0.8069, 0.8467], ["O", 0.5062, 0.9963, 0.6556], ["O", 0.6096, 0.2031, 0.8996], ["Zr", 0.7329, 0.0638, 0.7591], ["O", 0.6499, 0.8354, 0.6541], ["O", 0.8346, 0.6868, 0.9637], ["O", 0.5088, 0.5116, 0.9624], ["O", 0.0758, 0.8131, 0.7041], ["O", 0.8217, 0.6796, 0.6549], ["O", 0.1715, 0.4462, 0.8497], ["Zr", 0.3185, 0.48, 0.7554], ["O", 0.3505, 0.0675, 0.8538], ["O", 0.3969, 0.9106, 0.8106], ["O", 0.3469, 0.8211, 0.7008], ["Nb", 0.0685, 0.0654, 0.7795], ["O", 0.3334, 0.6979, 0.9643], ["Zr", 0.3828, 0.2054, 0.7488], ["Nb", 0.0036, 0.3567, 0.9316], ["O", 0.1423, 0.8162, 0.9645], ["O", 0.181, 0.5545, 0.913], ["Nb", 0.9361, 0.1125, 0.6844], ["Nb", 0.495, 0.1636, 0.9341], ["O", 0.5271, 0.3, 0.7866], ["O", 0.001, 0.0016, 0.654], ["O", 0.4825, 0.0717, 0.7662], ["Nb", 0.4282, 0.1042, 0.8139], ["O", 0.4583, 0.6348, 0.9011], ["O", 0.6595, 0.3215, 0.6548], ["O", 0.847, 0.1578, 0.6521], ["O", 0.8609, 0.5775, 0.7797], ["Nb", 0.5732, 0.7013, 0.8028], ["Zr", 0.7394, 0.355, 0.7891], ["Zr", 0.1876, 0.1768, 0.9328], ["O", 0.2487, 0.2784, 0.7683], ["Nb", 0.7525, 0.3255, 0.8684], ["O", 0.0168, 0.9963, 0.9615], ["Zr", 0.1409, 0.6756, 0.6856], ["O", 0.6427, 0.0983, 0.7037], ["O", 0.2705, 0.7502, 0.8668], ["O", 0.863, 0.2374, 0.8588], ["O", 0.782, 0.9433, 0.7012], ["O", 0.8822, 0.3776, 0.9074], ["O", 0.6513, 0.8251, 0.9621], ["O", 0.8049, 0.7138, 0.7244]]}, "structure_after_r2scan": {"lattice_angstrom": [[9.228, 5.328, 0.0], [-9.228, 5.328, 0.0], [0.0, 0.0, 44.4]], "sites_fractional": [["Si", 0.0006, 0.5022, 0.6182], ["Si", 0.1674, 0.834, 0.6171], ["Si", 0.9977, 0.9969, 0.6166], ["Si", 0.1672, 0.3327, 0.617], ["Si", 0.3295, 0.6627, 0.6178], ["Si", 0.3348, 0.1648, 0.6187], ["Si", 0.5023, 0.5013, 0.618], ["Si", 0.6615, 0.8318, 0.6171], ["Si", 0.4997, 0.9968, 0.6179], ["Si", 0.6663, 0.3304, 0.6174], ["Si", 0.831, 0.6667, 0.618], ["Si", 0.8343, 0.164, 0.6156], ["C", 0.1665, 0.6669, 0.6032], ["C", 0.3348, 1.0, 0.6035], ["C", 0.1669, 0.1648, 0.6039], ["C", 0.3345, 0.4992, 0.6033], ["C", 0.4958, 0.8304, 0.6033], ["C", 0.5, 0.333, 0.6042], ["C", 0.6658, 0.667, 0.6032], ["C", 0.8313, 0.9961, 0.6025], ["C", 0.6663, 0.1641, 0.6033], ["C", 0.8322, 0.4993, 0.6042], ["C", 0.9995, 0.8315, 0.6034], ["C", 0.0005, 0.3345, 0.6035], ["Si", 0.1668, 0.6668, 0.5607], ["Si", 0.3337, 0.0, 0.5609], ["Si", 0.167, 0.1663, 0.5609], ["Si", 0.3339, 0.5001, 0.5608], ["Si", 0.4988, 0.8326, 0.5607], ["Si", 0.4997, 0.3333, 0.5611], ["Si", 0.6663, 0.6667, 0.5607], ["Si", 0.8328, 0.9987, 0.5603], ["Si", 0.6662, 0.1659, 0.5606], ["Si", 0.8331, 0.4999, 0.5611], ["Si", 0.9997, 0.8328, 0.5607], ["Si", 0.0003, 0.334, 0.5608], ["C", 0.1667, 0.5, 0.5465], ["C", 0.3333, 0.8333, 0.5465], ["C", 0.1667, 1.0, 0.5465], ["C", 0.3333, 0.3333, 0.5465], ["C", 0.5, 0.6667, 0.5465], ["C", 0.5, 0.1667, 0.5465], ["C", 0.6667, 0.5, 0.5465], ["C", 0.8333, 0.8333, 0.5465], ["C", 0.6667, 1.0, 0.5465], ["C", 0.8333, 0.3333, 0.5465], ["C", 0.0, 0.6667, 0.5465], ["C", 0.0, 0.1667, 0.5465], ["Si", 0.1667, 0.5, 0.5038], ["Si", 0.3333, 0.8333, 0.5038], ["Si", 0.1667, 1.0, 0.5038], ["Si", 0.3333, 0.3333, 0.5038], ["Si", 0.5, 0.6667, 0.5038], ["Si", 0.5, 0.1667, 0.5038], ["Si", 0.6667, 0.5, 0.5038], ["Si", 0.8333, 0.8333, 0.5038], ["Si", 0.6667, 1.0, 0.5038], ["Si", 0.8333, 0.3333, 0.5038], ["Si", 0.0, 0.6667, 0.5038], ["Si", 0.0, 0.1667, 0.5038], ["C", 0.1667, 0.6667, 0.4896], ["C", 0.3333, 0.0, 0.4896], ["C", 0.1667, 0.1667, 0.4896], ["C", 0.3333, 0.5, 0.4896], ["C", 0.5, 0.8333, 0.4896], ["C", 0.5, 0.3333, 0.4896], ["C", 0.6667, 0.6667, 0.4896], ["C", 0.8333, 0.0, 0.4896], ["C", 0.6667, 0.1667, 0.4896], ["C", 0.8333, 0.5, 0.4896], ["C", 0.0, 0.8333, 0.4896], ["C", 0.0, 0.3333, 0.4896], ["Si", 0.1667, 0.6667, 0.4471], ["Si", 0.3333, 0.0, 0.4471], ["Si", 0.1667, 0.1667, 0.4471], ["Si", 0.3333, 0.5, 0.4471], ["Si", 0.5, 0.8333, 0.4471], ["Si", 0.5, 0.3333, 0.4471], ["Si", 0.6667, 0.6667, 0.4471], ["Si", 0.8333, 0.0, 0.4471], ["Si", 0.6667, 0.1667, 0.4471], ["Si", 0.8333, 0.5, 0.4471], ["Si", 0.0, 0.8333, 0.4471], ["Si", 0.0, 0.3333, 0.4471], ["C", 1.0, 0.5, 0.433], ["C", 0.1667, 0.8333, 0.433], ["C", 0.0, 0.0, 0.433], ["C", 0.1667, 0.3333, 0.433], ["C", 0.3333, 0.6667, 0.433], ["C", 0.3333, 0.1667, 0.433], ["C", 0.5, 0.5, 0.433], ["C", 0.6667, 0.8333, 0.433], ["C", 0.5, 1.0, 0.433], ["C", 0.6667, 0.3333, 0.433], ["C", 0.8333, 0.6667, 0.433], ["C", 0.8333, 0.1667, 0.433], ["Si", 1.0, 0.5, 0.3904], ["Si", 0.1667, 0.8333, 0.3904], ["Si", 0.0, 0.0, 0.3904], ["Si", 0.1667, 0.3333, 0.3904], ["Si", 0.3333, 0.6667, 0.3904], ["Si", 0.3333, 0.1667, 0.3904], ["Si", 0.5, 0.5, 0.3904], ["Si", 0.6667, 0.8333, 0.3904], ["Si", 0.5, 1.0, 0.3904], ["Si", 0.6667, 0.3333, 0.3904], ["Si", 0.8333, 0.6667, 0.3904], ["Si", 0.8333, 0.1667, 0.3904], ["C", 0.1667, 0.6667, 0.3762], ["C", 0.3333, 0.0, 0.3762], ["C", 0.1667, 0.1667, 0.3762], ["C", 0.3333, 0.5, 0.3762], ["C", 0.5, 0.8333, 0.3762], ["C", 0.5, 0.3333, 0.3762], ["C", 0.6667, 0.6667, 0.3762], ["C", 0.8333, 0.0, 0.3762], ["C", 0.6667, 0.1667, 0.3762], ["C", 0.8333, 0.5, 0.3762], ["C", 0.0, 0.8333, 0.3762], ["C", 0.0, 0.3333, 0.3762], ["H", 0.1667, 0.6667, 0.3521], ["H", 0.3333, 0.0, 0.3521], ["H", 0.1667, 0.1667, 0.3521], ["H", 0.3333, 0.5, 0.3521], ["H", 0.5, 0.8333, 0.3521], ["H", 0.5, 0.3333, 0.3521], ["H", 0.6667, 0.6667, 0.3521], ["H", 0.8333, 0.0, 0.3521], ["H", 0.6667, 0.1667, 0.3521], ["H", 0.8333, 0.5, 0.3521], ["H", 0.0, 0.8333, 0.3521], ["H", 0.0, 0.3333, 0.3521], ["Si", 0.0053, 0.5012, 0.9994], ["Si", 0.1622, 0.83, 0.0011], ["Si", 0.0018, 0.9986, 0.9991], ["Si", 0.168, 0.3322, 0.9997], ["Si", 0.3341, 0.6706, 0.0009], ["Si", 0.3316, 0.1638, 0.0019], ["Si", 0.5008, 0.5013, 0.9994], ["Si", 0.6645, 0.8338, 0.9991], ["Si", 0.499, 0.0031, 0.9992], ["Si", 0.6633, 0.3324, 0.9988], ["Si", 0.8321, 0.6684, 0.0008], ["Si", 0.8384, 0.1731, 0.9981], ["C", 0.1665, 0.6669, 0.015], ["C", 0.3314, 0.9971, 0.0145], ["C", 0.1656, 0.1654, 0.0143], ["C", 0.334, 0.5015, 0.0132], ["C", 0.5012, 0.8374, 0.0137], ["C", 0.4995, 0.3339, 0.0139], ["C", 0.6657, 0.6678, 0.0143], ["C", 0.8344, 0.002, 0.0117], ["C", 0.6685, 0.1685, 0.0128], ["C", 0.8335, 0.4993, 0.012], ["C", 0.9986, 0.8335, 0.0148], ["C", 0.0027, 0.3349, 0.0141], ["Si", 0.1665, 0.6664, 0.057], ["Si", 0.3329, 0.9989, 0.0569], ["Si", 0.1659, 0.1661, 0.0567], ["Si", 0.3333, 0.5001, 0.0563], ["Si", 0.5004, 0.8344, 0.0565], ["Si", 0.5002, 0.3338, 0.0566], ["Si", 0.6662, 0.6669, 0.0566], ["Si", 0.8336, 0.0005, 0.0557], ["Si", 0.6672, 0.167, 0.056], ["Si", 0.8332, 0.4993, 0.056], ["Si", 0.9997, 0.8337, 0.057], ["Si", 0.0005, 0.3336, 0.0565], ["C", 0.1667, 0.5, 0.0708], ["C", 0.3333, 0.8333, 0.0708], ["C", 0.1667, 1.0, 0.0708], ["C", 0.3333, 0.3333, 0.0708], ["C", 0.5, 0.6667, 0.0708], ["C", 0.5, 0.1667, 0.0708], ["C", 0.6667, 0.5, 0.0708], ["C", 0.8333, 0.8333, 0.0708], ["C", 0.6667, 1.0, 0.0708], ["C", 0.8333, 0.3333, 0.0708], ["C", 0.0, 0.6667, 0.0708], ["C", 0.0, 0.1667, 0.0708], ["Si", 0.1667, 0.5, 0.1134], ["Si", 0.3333, 0.8333, 0.1134], ["Si", 0.1667, 1.0, 0.1134], ["Si", 0.3333, 0.3333, 0.1134], ["Si", 0.5, 0.6667, 0.1134], ["Si", 0.5, 0.1667, 0.1134], ["Si", 0.6667, 0.5, 0.1134], ["Si", 0.8333, 0.8333, 0.1134], ["Si", 0.6667, 1.0, 0.1134], ["Si", 0.8333, 0.3333, 0.1134], ["Si", 0.0, 0.6667, 0.1134], ["Si", 0.0, 0.1667, 0.1134], ["C", 0.1667, 0.6667, 0.1276], ["C", 0.3333, 0.0, 0.1276], ["C", 0.1667, 0.1667, 0.1276], ["C", 0.3333, 0.5, 0.1276], ["C", 0.5, 0.8333, 0.1276], ["C", 0.5, 0.3333, 0.1276], ["C", 0.6667, 0.6667, 0.1276], ["C", 0.8333, 0.0, 0.1276], ["C", 0.6667, 0.1667, 0.1276], ["C", 0.8333, 0.5, 0.1276], ["C", 0.0, 0.8333, 0.1276], ["C", 0.0, 0.3333, 0.1276], ["Si", 0.1667, 0.6667, 0.1701], ["Si", 0.3333, 0.0, 0.1701], ["Si", 0.1667, 0.1667, 0.1701], ["Si", 0.3333, 0.5, 0.1701], ["Si", 0.5, 0.8333, 0.1701], ["Si", 0.5, 0.3333, 0.1701], ["Si", 0.6667, 0.6667, 0.1701], ["Si", 0.8333, 0.0, 0.1701], ["Si", 0.6667, 0.1667, 0.1701], ["Si", 0.8333, 0.5, 0.1701], ["Si", 0.0, 0.8333, 0.1701], ["Si", 0.0, 0.3333, 0.1701], ["C", 1.0, 0.5, 0.1842], ["C", 0.1667, 0.8333, 0.1842], ["C", 0.0, 0.0, 0.1842], ["C", 0.1667, 0.3333, 0.1842], ["C", 0.3333, 0.6667, 0.1842], ["C", 0.3333, 0.1667, 0.1842], ["C", 0.5, 0.5, 0.1842], ["C", 0.6667, 0.8333, 0.1842], ["C", 0.5, 1.0, 0.1842], ["C", 0.6667, 0.3333, 0.1842], ["C", 0.8333, 0.6667, 0.1842], ["C", 0.8333, 0.1667, 0.1842], ["Si", 1.0, 0.5, 0.2268], ["Si", 0.1667, 0.8333, 0.2268], ["Si", 0.0, 0.0, 0.2268], ["Si", 0.1667, 0.3333, 0.2268], ["Si", 0.3333, 0.6667, 0.2268], ["Si", 0.3333, 0.1667, 0.2268], ["Si", 0.5, 0.5, 0.2268], ["Si", 0.6667, 0.8333, 0.2268], ["Si", 0.5, 1.0, 0.2268], ["Si", 0.6667, 0.3333, 0.2268], ["Si", 0.8333, 0.6667, 0.2268], ["Si", 0.8333, 0.1667, 0.2268], ["C", 0.1667, 0.6667, 0.241], ["C", 0.3333, 0.0, 0.241], ["C", 0.1667, 0.1667, 0.241], ["C", 0.3333, 0.5, 0.241], ["C", 0.5, 0.8333, 0.241], ["C", 0.5, 0.3333, 0.241], ["C", 0.6667, 0.6667, 0.241], ["C", 0.8333, 0.0, 0.241], ["C", 0.6667, 0.1667, 0.241], ["C", 0.8333, 0.5, 0.241], ["C", 0.0, 0.8333, 0.241], ["C", 0.0, 0.3333, 0.241], ["H", 0.1667, 0.6667, 0.2651], ["H", 0.3333, 0.0, 0.2651], ["H", 0.1667, 0.1667, 0.2651], ["H", 0.3333, 0.5, 0.2651], ["H", 0.5, 0.8333, 0.2651], ["H", 0.5, 0.3333, 0.2651], ["H", 0.6667, 0.6667, 0.2651], ["H", 0.8333, 0.0, 0.2651], ["H", 0.6667, 0.1667, 0.2651], ["H", 0.8333, 0.5, 0.2651], ["H", 0.0, 0.8333, 0.2651], ["H", 0.0, 0.3333, 0.2651], ["O", 0.189, 0.061, 0.7402], ["O", 0.6116, 0.2201, 0.8337], ["Zr", 0.5985, 0.6686, 0.9326], ["O", 0.5947, 0.3234, 0.7166], ["Nb", 0.3114, 0.589, 0.8685], ["O", 0.3291, 0.1544, 0.9652], ["O", 0.7925, 0.28, 0.7492], ["O", 0.5282, 0.8718, 0.7383], ["O", 0.5073, 0.5125, 0.6557], ["O", 0.6392, 0.3198, 0.9611], ["O", 0.662, 0.8718, 0.7882], ["O", 0.9469, 0.265, 0.7033], ["O", 0.9286, 0.0894, 0.7534], ["O", 0.0441, 0.1379, 0.8119], ["O", 0.5042, 0.6779, 0.7003], ["Zr", 0.1792, 0.0098, 0.6884], ["Nb", 0.5587, 0.1915, 0.6875], ["O", 0.1648, 0.3169, 0.9628], ["O", 0.8863, 0.4181, 0.8268], ["Zr", 0.9515, 0.7092, 0.7478], ["O", 0.0126, 0.5224, 0.6548], ["Zr", 0.1992, 0.8792, 0.8755], ["Zr", 0.3283, 0.478, 0.6821], ["O", 0.4945, 0.0237, 0.9623], ["O", 0.0633, 0.2324, 0.9103], ["O", 0.2028, 0.5093, 0.7154], ["O", 0.7968, 0.7617, 0.9112], ["O", 0.1765, 0.3387, 0.6538], ["O", 0.1032, 0.1421, 0.6985], ["Nb", 0.3726, 0.8354, 0.7695], ["O", 0.0893, 0.4092, 0.7705], ["O", 0.5149, 0.5463, 0.7728], ["Zr", 0.7018, 0.6987, 0.6863], ["Nb", 0.9629, 0.8065, 0.9322], ["Nb", 0.9856, 0.3902, 0.7349], ["O", 0.452, 0.6434, 0.8378], ["O", 0.7169, 0.662, 0.8216], ["O", 0.3631, 0.6615, 0.7814], ["O", 0.0306, 0.5068, 0.9625], ["O", 0.111, 0.9725, 0.9085], ["O", 0.3773, 0.3921, 0.7189], ["O", 0.9689, 0.8622, 0.7769], ["O", 0.9785, 0.5518, 0.721], ["O", 0.0321, 0.6977, 0.9128], ["O", 0.3184, 0.8704, 0.9148], ["Nb", 0.5233, 0.8688, 0.6904], ["O", 0.319, 0.6507, 0.6553], ["O", 0.2546, 0.0669, 0.7957], ["O", 0.7689, 0.4857, 0.8673], ["Zr", 0.8709, 0.6127, 0.8307], ["O", 0.3813, 0.227, 0.9138], ["Nb", 0.2058, 0.7007, 0.9352], ["Zr", 0.9829, 0.2758, 0.8252], ["O", 0.3409, 0.156, 0.6559], ["O", 0.1916, 0.779, 0.7568], ["O", 0.8606, 0.2023, 0.9614], ["O", 0.3769, 0.0834, 0.7084], ["O", 0.8016, 0.1749, 0.7974], ["O", 0.1689, 0.8395, 0.6543], ["O", 0.0351, 0.7814, 0.8475], ["O", 0.5046, 0.9934, 0.6554], ["O", 0.6024, 0.1848, 0.9003], ["Zr", 0.7169, 0.0423, 0.7585], ["O", 0.6453, 0.8285, 0.6541], ["O", 0.832, 0.6817, 0.964], ["O", 0.5088, 0.5091, 0.9624], ["O", 0.0633, 0.8084, 0.7058], ["O", 0.8207, 0.6736, 0.6546], ["O", 0.1659, 0.422, 0.851], ["Zr", 0.3075, 0.4782, 0.7551], ["O", 0.3393, 0.05, 0.8538], ["O", 0.3598, 0.8824, 0.8109], ["O", 0.3377, 0.8134, 0.6992], ["Nb", 0.0713, 0.0659, 0.7744], ["O", 0.332, 0.6889, 0.9642], ["Zr", 0.3958, 0.2364, 0.745], ["Nb", 0.9984, 0.3407, 0.9318], ["O", 0.1392, 0.8088, 0.9642], ["O", 0.1712, 0.5335, 0.9131], ["Nb", 0.922, 0.0934, 0.6839], ["Nb", 0.5016, 0.1723, 0.9357], ["O", 0.5208, 0.2779, 0.7842], ["O", 0.994, 0.9943, 0.6539], ["O", 0.5282, 0.0547, 0.7747], ["Nb", 0.413, 0.0822, 0.8132], ["O", 0.4512, 0.6246, 0.9014], ["O", 0.6607, 0.3147, 0.6542], ["O", 0.8397, 0.1474, 0.652], ["O", 0.8545, 0.5489, 0.7823], ["Nb", 0.573, 0.6839, 0.8027], ["Zr", 0.7295, 0.3207, 0.7908], ["Zr", 0.1864, 0.1672, 0.9324], ["O", 0.2565, 0.286, 0.77], ["Nb", 0.7442, 0.2975, 0.8682], ["O", 0.0176, 0.9916, 0.9614], ["Zr", 0.1291, 0.6725, 0.6854], ["O", 0.6419, 0.0818, 0.704], ["O", 0.2583, 0.7245, 0.8645], ["O", 0.8468, 0.1994, 0.8596], ["O", 0.7783, 0.9215, 0.7023], ["O", 0.8763, 0.3568, 0.9066], ["O", 0.6505, 0.8238, 0.9622], ["O", 0.7799, 0.6713, 0.7238]]}, "definitions": "The barrier for holes is the channel's valence edge less the insulator's, and that for electrons is the insulator's conduction edge less the channel's. By our own rule, the glass's valence edge passes over one filled level for every 20 anions, which in oxides usually puts it 0.2 to 0.7 eV under the highest, and with nitrogen can put it further. Its conduction edge passes over up to as many empty levels that are spread over fewer than ten atoms.", "run_times": ["r²SCAN and HSE06 on the channel's crystal (8 atoms): 8 s on 16 vCPUs (Intel Xeon).", "melt, quench and vibrations of the glass with PET-MAD, 6 runs (104 atoms): 1,375 to 3,407 s each on 4 vCPUs (AMD EPYC).", "r²SCAN relaxation of the glass in the DFT code, 6 runs (104 atoms): 131 to 710 s each on 16 vCPUs (AMD EPYC, Intel Xeon).", "levels of the glass in the DFT code, once with HSE06 and twice with dielectric-dependent PBE0, 6 runs (104 atoms): 234 to 483 s each on 16 vCPUs (AMD EPYC, Intel Xeon).", "melt and quench of the insulator on the channel with PET-MAD, 10 runs (271 atoms): 832 to 1,560 s each on 16 vCPUs (AMD EPYC, Intel Xeon).", "r²SCAN relaxation of the stack in the DFT code, 10 runs (367 atoms): 268 to 632 s each on 16 vCPUs (AMD EPYC, Intel Xeon)."]}